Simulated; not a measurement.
{"formula": "La2MgO4", "space_group": "I4/mmm", "property": "band gap under pressure", "method": {"name": "r²SCAN, from cells of slightly less and more volume with the shape and atoms relaxed, at 0 K", "program": "dft", "known_error": "In our tests of r²SCAN on nine mostly stiff crystals without moments, the gap's dE/d ln V was on average 1.0 eV from the measured one and its dE/dP 7 meV per GPa, though a soft crystal's error per GPa can be many times that."}, "notes": ["The remaining notes are on the crystal's structure and ground state.", "The gap in r²SCAN is typically 20 to 30% too narrow, by our tests."], "caution": "The crystal's structure or ground state is in some doubt; see the notes after the results.", "values": {"gap_slope_with_pressure_meV_per_GPa": -9.7, "gap_slope_with_log_volume_eV": 1.43, "least_direct_gap_slope_with_log_volume_eV": 1.43, "hydrostatic_bulk_modulus_GPa": 148}, "structure": {"cell": {"a": 3.892, "c": 12.539}, "sites": [["La", "4e", 0, 0, 0.363], ["Mg", "2a", 0, 0, 0], ["O", "4c", 0, 0.5, 0], ["O", "4e", 0, 0, 0.1773]], "relaxed_in": "r²SCAN", "starting_structure": "a calculated one from the Alexandria database"}, "ground_state": {"method": "r²SCAN", "program": "dft", "energy_above_hull_meV_per_atom": 42, "band_gap_eV": 2.87, "magnetic_order": "none"}, "notes_on_the_results": {"notes": ["With 2% less and more volume (steps of 0.02 in ln V), and the shape and atoms relaxed, the pressure changes by +3.09 and −2.82 GPa, which is a bulk modulus of 148 GPa. Each 1% of volume changes a by 0.38% and c by 0.24%.", "The r²SCAN gap changes by −30 meV when squeezed and by +27 meV when stretched, so dE/d ln V is 1.43 eV and dE/dP is −9.7 meV per GPa.", "The least direct gap changes by −31 meV when squeezed and by +27 meV when stretched, so its dE/d ln V is 1.43 eV and its dE/dP is −9.7 meV per GPa.", "The remaining notes are on the crystal's structure and ground state.", "Another structure of this formula, one from the Materials Project in space group Cmce, lies 7 meV per atom below the crystal."]}, "run_times": {"this_property": ["r²SCAN relaxation in a fixed cell, 5 runs (7 atoms, 400 k-points): from 7 s (1 step) to 14 s (4 steps) on 4 vCPUs (AMD EPYC), summing to 55 s.", "r²SCAN single point with band energies, 3 runs (7 atoms, 100 k-points, bands at 51 k-points): 6 to 7 s each on 4 vCPUs (AMD EPYC), summing to 19 s.", "Together these used 4.9 vCPU-minutes."]}}